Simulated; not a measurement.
{"formula": "Li14Mn2S9", "space_group": "P-3", "property": "altermagnetism and spin splitting", "method": {"name": "r²SCAN", "program": "dft", "known_error": "Its classing of a given order agreed with a second analysis for all 137 antiferromagnets in our tests, so it is as sure as the calculated order and structure."}, "notes": ["The remaining notes are on the crystal's structure and ground state.", "r²SCAN can choose the wrong magnetic order, or give one to a crystal that really has none."], "caution": "The crystal's structure or ground state is in some doubt; see the notes after the results.", "values": {"is_altermagnet": false, "largest_spin_moment_within_a_sphere_μB": 4.11}, "structure": {"cell": {"a": 7.04, "c": 9.873}, "sites": [["Li", "2c", 0, 0, 0.2511], ["Li", "6g", 0.0229, 0.3467, 0.0891], ["Li", "6g", 0.0386, 0.6773, 0.4111], ["Mn", "2d", "1/3", "2/3", 0.7441], ["S", "1a", 0, 0, 0], ["S", "2d", "1/3", "2/3", 0.986], ["S", "6g", 0.0258, 0.6883, 0.6616]], "relaxed_in": "r²SCAN", "starting_structure": "a calculated one from the Materials Project"}, "ground_state": {"method": "r²SCAN", "program": "dft", "energy_above_hull_meV_per_atom": 15, "magnetic_order": "antiferromagnetic"}, "notes_on_the_results": {"notes": ["In the calculated order, spins are opposed in 2/3 of the Mn–Mn pairs at 6.31 Å and in 1/3 at 6.49 Å. The real crystal's pattern can be another.", "It isn't an altermagnet, since a translation takes one spin's atoms to the other's, which makes the two spins' bands the same at every k-point. None of the orders that were searched is one.", "The remaining notes are on the crystal's structure and ground state.", "Without a U, the gap in r²SCAN of a compound with moments on an open d shell can be several times too narrow."]}}